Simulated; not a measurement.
{"formula": "Hf3FeIr2", "space_group": "Cmmm", "property": "magnetocrystalline anisotropy and orbital moments", "method": {"name": "r²SCAN with spin–orbit coupling, in the projected form, by second variation, summed by tetrahedra", "program": "dft", "known_error": "On 20 ferromagnetic metals in our tests, given their measured structures and orders, it had the measured easy direction for 16 and the anisotropy constant within a factor of two for 10, but another order can reverse its sign. r²SCAN has no unique form for spins that can tilt. On 60 random magnets with small cells, in the DFT code but with smearing, older PAW data and coarser k-meshes, the spin–orbit part in its multicollinear form, which we trust less, differed from the projected form's by a median of 21%, and had the other sign for 6. In the projected form, second variation came within 10% of self-consistent runs for 56 of the 58 of those that had both."}, "notes": ["With so heavy an element, second variation can be a third off a self-consistent result.", "The anisotropy is for 0 K, and includes the dipolar energy. We haven't tested the orbital moments against measurements.", "An element's sites are numbered as they come in the structure.", "The remaining notes are on the crystal's structure and ground state.", "r²SCAN puts the magnetic metals Cr, Fe and Co too low in energy beside many of their compounds, so one that has been made can seem unstable, most of all where that element is among its competing phases.", "r²SCAN can give a metal moments that are too large, or that the real one lacks, and can choose the wrong order."], "values": {"anisotropy_constant_MJ_per_m3": 1.08, "anisotropy_energy_meV_per_magnetic_atom": 0.69, "easy_axis": "c", "hard_axis": "a", "direction_is_clear_of_the_k_point_error": true, "spin_magnetisation_T": 0.18, "orbital_moments_μB": {"spins along c": {"Hf1": -0.022, "Hf2": -0.02, "Fe": 0.041, "Ir1": 0.039, "Ir2": 0.042, "Ir3": 0.05}, "spins along b": {"Hf1": -0.016, "Hf2": -0.023, "Fe": 0.032, "Ir1": 0.038, "Ir2": 0.037, "Ir3": 0.05}}}, "structure": {"cell": {"a": 4.563, "b": 13.696, "c": 6.5}, "sites": [["Hf", "4k", 0, 0, 0.2459], ["Hf", "8n", 0, 0.3308, 0.2425], ["Fe", "4i", 0, 0.1648, 0], ["Ir", "2b", 0.5, 0, 0], ["Ir", "2c", 0.5, 0, 0.5], ["Ir", "4j", 0, 0.1653, 0.5]], "relaxed_in": "r²SCAN", "starting_structure": "a calculated one from the Alexandria database"}, "ground_state": {"method": "r²SCAN", "program": "dft", "energy_above_hull_meV_per_atom": 49, "magnetic_order": "ferromagnetic"}, "notes_on_the_results": {"notes": ["Spin–orbit coupling is added to the collinear state by second variation. In r²SCAN the spin moments within atomic spheres are Hf1 −0.09, Hf2 −0.14, Fe 1.84, Ir1 0.21, Ir2 0.25, Ir3 0.29 μB.", "The easiest direction is c. Spins along b cost 0.69 meV per magnetic atom more, and along a, the hardest, 0.79. The barrier between the first two is K = 1.08 MJ/m³, to within about 0.07 from the k-points and how they are summed.", "In meV per magnetic atom, the energy along b less that along c is made of +0.62 from spin–orbit coupling in second variation with smearing, +0.07 from removing the smearing and +0.00 from the dipolar fields between the atoms (without a sample's shape). Half the change in each element's spin–orbit energy is Hf −0.05, Fe −0.02, Ir +0.68. That splits what two elements cause together equally between them, and would add up to the first part if second order were exact.", "Orbital moments are means over a site's atoms, projected on orthogonalised (Löwdin) atomic orbitals, in second variation, and positive where parallel to the atom's spin.", "The anisotropy field 2|K|/M would be 15.0 T and the hardness 6.44, but no field, magnetic hardness or energy product is given as a value where μ₀M is under 0.2 T.", "The dipolar part is summed over the spin density of the run without spin–orbit coupling. It leaves out each atom's field on itself, taking an atom to be all the points that lie nearest to it.", "In its projected form, r²SCAN sees the spin density only along the direction that is being tested, so a tilt of the spins away from that direction has no exchange field.", "The finest k-mesh has 2,400 points. The directions' energies are summed on it by tetrahedra, which have no smearing but converge more slowly with the k-mesh. The density, the spin and orbital moments and the elements' shares have a Gaussian smearing of 0.1 eV. The PAW data and the cutoff, of 627 eV, are the defaults of the DFT code."]}, "run_times": {"this_property": ["r²SCAN single point (12 atoms, 300 k-points, spin-polarised): 2.9 min on 8 vCPUs (Intel Xeon).", "NumPy and SciPy, dipolar sum over the spin density: 13 s on 8 vCPUs (Intel Xeon).", "r²SCAN single point with force-theorem magnetic anisotropy, continued from the converged state (12 atoms, 300 k-points, 2,400-point k-mesh for the non-self-consistent bands, spin-polarised): 23 min on 8 vCPUs (Intel Xeon).", "Together these used 3.5 vCPU-hours."]}}